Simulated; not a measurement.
{"formula": "BaPtCuGa", "space_group": "R3m", "property": "electric field gradients and quadrupole couplings", "method": {"name": "r²SCAN", "program": "dft", "known_error": "These runs use's own PAW data, which differ from the ground state's."}, "notes": ["The gradients are for atoms at rest. Vzz is the tensor's principal value of largest size. A coupling is the size of eQVzz/h, for the isotope's tabulated quadrupole moment Q (Stone, IAEA, INDC(NDS)-0833, 2021).", "Spin–orbit coupling is left out, which can move the gradients at and beside Pt. In our tests it moved some heavy elements' by next to nothing, and Bi's in Bi₂Se₃ by over half.", "We haven't compared a gradient at Pt with measurement, so the known error doesn't cover it."], "caution": "Some of these results are doubtful; see the notes after them.", "values": {"sites": {"Ba": {"Vzz_1e21_V_per_m2": -17.7, "asymmetry": 0.0, "isotope": "137Ba", "quadrupole_coupling_size_MHz": 101, "highest_NQR_line_MHz": 50.5}, "Pt": {"Vzz_1e21_V_per_m2": 30.4, "asymmetry": 0.0, "Vzz_axis": "along c"}, "Cu": {"Vzz_1e21_V_per_m2": 6.99, "asymmetry": 0.0, "isotope": "63Cu", "quadrupole_coupling_size_MHz": 37.2, "highest_NQR_line_MHz": 18.6}, "Ga": {"Vzz_1e21_V_per_m2": 12.9, "asymmetry": 0.0, "isotope": "69Ga", "quadrupole_coupling_size_MHz": 53.2, "highest_NQR_line_MHz": 26.6}}}, "structure": {"cell": {"a": 4.377, "c": 16.879}, "sites": [["Ba", "3a", 0, 0, 0], ["Pt", "3a", 0, 0, 0.1921], ["Cu", "3a", 0, 0, 0.8145], ["Ga", "3a", 0, 0, 0.5096]], "relaxed_in": "r²SCAN", "starting_structure": "a calculated one from the Alexandria database"}, "ground_state": {"method": "r²SCAN", "program": "dft", "energy_above_hull_meV_per_atom": 82, "magnetic_order": "none"}, "notes_on_the_results": {"notes": ["By Löwdin's projections in the DFT code, Pt's d orbitals hold 9.10 electrons, and dxy + dx²−y² − (dxz + dyz)/2 − dz² is −0.10, with z along the axis of Vzz. These counts move charge from anions to cations, so they compare only between sites with like neighbours, and to about 0.03 electron. A positive imbalance makes Vzz more positive, but uneven p orbitals, which aren't counted, often outweigh it.", "The gradient at Pt is what is left of large parts that cancel.", "At Ba, Cu and Ga, a coarser mesh of k-points may change the gradient by up to a quarter, or by 0.04 × 10²¹ V/m² where it is small."]}, "run_times": {"this_property": ["r²SCAN single point with electric field gradients (4 atoms, 12,800 k-points): 1.8 min on 4 vCPUs (Intel Xeon).", "r²SCAN single point with electric field gradients on a coarser k-mesh as a check (4 atoms, 5,324 k-points): 61 s on 4 vCPUs (Intel Xeon).", "r²SCAN single point (4 atoms, 2,560 k-points): 45 s on 4 vCPUs (AMD EPYC).", "Together these used 14 vCPU-minutes."]}}